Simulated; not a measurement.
{"formula": "Fe6Ga", "space_group": "R-3m", "property": "magnetic moments under pressure", "method": {"name": "r²SCAN, from cells of slightly less and more volume with the shape and atoms relaxed, at 0 K", "program": "dft", "known_error": "In our tests of r²SCAN on three strongly magnetic metals, the net moment's fall with pressure was within 12% of the measured one in two of them, but three times too small in YFe₂, and in 29 crystals whose d ln m/d ln V was 1 or more, another meta-GGA found no magnetic order in half, and typically differed by a factor of two in the rest."}, "notes": ["The remaining notes are on the crystal's structure and ground state.", "r²SCAN puts the magnetic metals Cr, Fe and Co too low in energy beside many of their compounds, so one that has been made can seem unstable, most of all where that element is among its competing phases.", "r²SCAN can give a metal moments that are too large, or that the real one lacks, and can choose the wrong order."], "structure": {"cell": {"a": 4.074, "c": 17.418}, "sites": [["Fe", "6c", 0, 0, 0.1444], ["Fe", "6c", 0, 0, 0.2828], ["Fe", "6c", 0, 0, 0.4275], ["Ga", "3a", 0, 0, 0]], "relaxed_in": "r²SCAN", "starting_structure": "a calculated one from the Alexandria database"}, "values": {"log_moment_slope_with_log_volume": 0.56, "hydrostatic_bulk_modulus_GPa": 174}, "ground_state": {"method": "r²SCAN", "program": "dft", "energy_above_hull_meV_per_atom": 5, "magnetic_order": "ferromagnetic"}, "notes_on_the_results": {"notes": ["With 2% less and more volume (steps of 0.02 in ln V), and the shape and atoms relaxed, in the same magnetic order, the pressure changes by +3.66 and −3.31 GPa, which is a bulk modulus of 174 GPa. Each 1% of volume changes a by 0.33% and c by 0.35%.", "The integral of the spin density's size, which is 2.45 μB per atom, changes by −1.11% when squeezed and by +1.13% when stretched, so d ln m/d ln V is 0.56. The net moment changes by −0.129 and +0.132 μB per formula unit."]}, "run_times": {"this_property": ["r²SCAN relaxation in a fixed cell, 5 runs (7 atoms, 1,323 k-points, spin-polarised): from 12 s (2 steps) to 22 s (4 steps) on 16 vCPUs (AMD EPYC), summing to 77 s."]}}